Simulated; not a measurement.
{"formula": "C12H11NO3", "space_group": "P-1", "property": "band gap", "method": {"name": "HSE06, without phonons or spin–orbit coupling, but for the values that name the coupling", "program": "dft", "known_error": ""}, "notes": ["Coordinates of k are in the reciprocal axes of the conventional cell."], "structure": {"cell": {"a": 6.503, "b": 6.978, "c": 11.154, "alpha": 102.86, "beta": 98.59, "gamma": 101.73}, "sites": [["C", "2i", 0.0312, 0.0602, 0.3624], ["C", "2i", 0.0524, 0.4887, 0.2869], ["C", "2i", 0.0588, 0.0606, 0.7581], ["C", "2i", 0.071, 0.7136, 0.9351], ["C", "2i", 0.0725, 0.8959, 0.1555], ["C", "2i", 0.0951, 0.4124, 0.1709], ["C", "2i", 0.2199, 0.6058, 0.3982], ["C", "2i", 0.2518, 0.1383, 0.4007], ["C", "2i", 0.2586, 0.3029, 0.001], ["C", "2i", 0.2955, 0.9744, 0.1937], ["C", "2i", 0.2999, 0.4303, 0.1352], ["C", "2i", 0.3821, 0.0941, 0.3153], ["H", "2i", 0.0732, 0.9079, 0.5726], ["H", "2i", 0.1709, 0.5786, 0.4834], ["H", "2i", 0.2306, 0.1225, 0.784], ["H", "2i", 0.2425, 0.7676, 0.4033], ["H", "2i", 0.2464, 0.6095, 0.7766], ["H", "2i", 0.32, 0.3946, 0.9402], ["H", "2i", 0.3195, 0.2312, 0.4957], ["H", "2i", 0.3399, 0.1796, 0.9968], ["H", "2i", 0.3717, 0.5675, 0.389], ["H", "2i", 0.3986, 0.9416, 0.1285], ["H", "2i", 0.4453, 0.8462, 0.6571], ["O", "2i", 0.1454, 0.5395, 0.695], ["O", "2i", 0.2656, 0.7579, 0.9349], ["O", "2i", 0.4782, 0.5278, 0.1956], ["N", "2i", 0.0252, 0.2253, 0.9656]], "relaxed_in": "r²SCAN+rVV10", "starting_structure": "a measured one from the Crystallography Open Database"}, "values": {"band_gap_eV": 3.66, "gap_type": "direct", "valence_top_at": "Γ", "conduction_bottom_at": "Γ", "least_direct_gap_eV": 3.66, "band_gap_with_spin_orbit_eV": 3.66}, "ground_state": {"method": "r²SCAN+rVV10", "program": "dft", "energy_above_hull_meV_per_atom": 188, "band_gap_eV": 2.9, "magnetic_order": "none"}, "notes_on_the_results": {"notes": ["The valence bands are as high at a point near k = (0.17, 0.02, −0.01), to within 0.01 eV.", "Spin–orbit coupling doesn't change the gap in r²SCAN on this structure, and so is taken not to change HSE06's."]}, "run_times": {"this_property": ["HSE06 single point with band energies (54 atoms, 24 k-points, bands at 6 k-points): 42 s on 32 vCPUs (Intel Xeon).", "r²SCAN single point, 2 runs (54 atoms): 12 s (24 k-points) and 29 s (90 k-points) on 16 vCPUs (Intel Xeon).", "r²SCAN single point with band energies, 2 runs (54 atoms, 24 k-points): 12 s (bands at 37 k-points) and 31 s (bands at 113 k-points) on 16 vCPUs (Intel Xeon).", "r²SCAN+SOC single point with band energies (54 atoms, 24 k-points, with a search for the band edges over many further k-points): 33 s on 16 vCPUs (Intel Xeon).", "Together these used 54 vCPU-minutes.", "Of these, the runs added for a study of the band edges with spin–orbit coupling (methods run: r²SCAN, r²SCAN+SOC) used 31 vCPU-minutes.", "A calculation may also rest on runs that weren't added for it."]}}